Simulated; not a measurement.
{"film": "amorphous InGaZnO₄ of low density (4.75 g/cm³)", "defect": "a doubly ionised oxygen vacancy", "series": "Oxygen vacancies in whole cells of amorphous In–Ga–Zn oxides, from film to film", "method": "Plane-wave PAW DFT in our DFT code, at the one k-point (¼, ¼, ¼) and at the film's own fixed lattice. r²SCAN found the structures, with the middle of a smooth cutoff at 330 eV in the searches and then at 540 eV. HSE06, DD-PBE0 and HISS are single points at those structures, at 510 eV. DD-PBE0 has 1/ε∞ = 0.337 of exact exchange, by the film's calculated ε∞, and HISS is a double range-separated hybrid. An even number of electrons was relaxed without spin, and then tested for a lower magnetic state in r²SCAN, but not in the hybrids. \"HSE06, relaxed\" has each structure converged again in HSE06. The search alone was at the k-point (½, ½, ½). A site is named by the metals about its O in the perfect film. A vacancy's site is the O's place that is left over when all O are matched to those by the least movement. The vacancy was relaxed at every O, and again with each near O halfway into it. Further starts came from a learned potential, which relaxed nine hard shakes at every O, and annealed the 16 lowest sites for 16 ps at up to 900 K. The neutral vacancy was relaxed at every O and about the lowest ionised forms, with metals drawn together, but had no anneal of its own, which may raise the level. A neutral form counts only if it keeps its electrons, though one that gives them to the conduction band may lie lower. A minimum or a hop wasn't kept if its atoms that move over 0.5 Å (16 or more, for a neutral form) form a chain across the cell, and so join their own images. A glass can relax for good when it's disturbed. So at low or limiting minima the defect was undone and the film relaxed, and any gain of over 0.05 eV was added back there, and at each minimum that is nearer to that film than to the first. That test can miss a gain, so a low site may still owe some of its depth to one. It can also find a gain that a form hadn't taken, which puts that form too high. A vacancy's O was put back in its own place and in other holes, 24 of them for the lowest sites. A minimum's chain across the cell was counted from the first film. But once the search had ended, up to two refused minima of charge +2 were tested further, if they lay over 0.05 eV under the lowest and had no chain as counted from a film that had relaxed for good. Each was kept if it stayed that low after more tests for a gain, and also after allowing for its change against plain vacancies in a cell four times as large. A gain that those tests found was also added back at any kept minimum that is nearer to its film than to every earlier one. The table's energies are r²SCAN single points at 540 eV on the search's structures. An O's lowest minimum may also be one that the search for hops came upon, and the low sites were searched hardest. The cell's lowest were relaxed again at 540 eV. A linear fit of ours, of the hybrids' energies to interatomic distances, then picked any further minima of charge +2 that a hybrid might put under the lowest, and up to three of those were converged too. One was passed over if it lay in another relaxed film, or if its own or a neighbour's undoing showed a gain in r²SCAN, or by that fit one of over half its depth in a hybrid. No value is the fit's. A formation energy has the Fermi level at the same method's conduction edge, with the atoms at rest, counts O from ½O₂ and H from ½H₂, and has Kumagai and Oba's correction for a charge's images, as the mean over the cell's converged structures at that charge. The level is the Fermi level at which the lowest forms that were found at the two charges tie, wherever they lie in the cell. It's counted from that edge, so one in the gap is negative. Lengths, charges and harmonic wavenumbers are r²SCAN's. In, Ga and Zn count as bonded to O within 2.65, 2.35 and 2.5 Å, and to H within 2.45, 2.2 and 2.25. A bond to O is broken or made if it passes that by 0.15 Å on both sides.", "film's_making": "The film is modelled by 8 cubic, periodic and stoichiometric cells of 168 atoms, with no surface and no hydrogen of their own. A learned potential cooled each from a melt, at 10 K/ps from 1,900 to 700 K, in a swollen box that it then released, which left it less dense, with wider voids. r²SCAN relaxed the cells to zero pressure, though a cube keeps a shear stress of about 1 GPa, and aged them: it put a vacancy (neutral, and +2) or a proton at each O, or a hydride beside each metal atom, relaxed, undid that and relaxed again, and kept any form that was over 0.04 eV lower with no O–O or metal–metal bond. A wider search can still find lower ones. A sputtered or ALD film isn't made so, and its structure may differ.", "known_errors": "In six cells of different compositions, r²SCAN's search for the ionised vacancy went on with more starts at every O, about 65% more hops and a longer anneal at 1,000 K, which lowered the lowest site in two, by 0.05 and 0.15 eV (2 and 10% of the long-range barrier). None of those cells was of lowered density. A minimum that is nearer to several relaxed films than to the first takes the greatest of their gains, which may be too much. At the search's own sites every method takes r²SCAN's gain, which the lowest has in about a third of the cells. Some of a site's depth in a hybrid may be a gain of the film's that r²SCAN lacks. The remaining tests were of defects at single sites in such films. Forms in five compositions were relaxed again in cells eight times as large, in r²SCAN at the lower cutoff and with no new search. Some bare vacancies then gave their electrons to the band, and fell by 0.4 to 1.5 eV (30% of r²SCAN's gap or more), so the small cell can hold forms that a film wouldn't. They were all three neutral ones whose filled level lay within 0.3 eV of the conduction edge, three of 13 from there to 0.7, and seven of nine at +1 within 0.6, but none of 13 deeper forms. With electrons kept at the defect, 39 levels moved by 0.05 eV (root mean square; 4% of that gap), and 81 formation energies by 0.06, but 20 others, in which more than five atoms move over 0.5 Å, by 0.18 (15%). At the same structures, 16 r²SCAN levels differed in VASP by 0.04 eV, and 40 formation energies by 0.07 (root mean squares; 3 and 5% of the gap). From each method's conduction edge, 29 levels lay on average 0.57 eV higher in r²SCAN than in the RPA with G₀W₀'s edge, and 0.40 higher in HSE06 (19 and 14% of G₀W₀'s gap). DD-PBE0's and HISS's differed from the RPA's by 2 and 5% of it (root mean squares), though their gaps are 17% wider.", "lab_check": "We found no measured thermodynamic level or formation energy of this defect in an amorphous film, so those and their trends with composition are unchecked. In crystalline ZnO, each method makes the vacancy deep, with no stable +1 charge, as is observed. Its filled level's depth there was 32% (1.0 eV) less than its absorption peak's energy in HSE06, which misses our bar of 0.8 eV, and 9 to 11% less in DD-PBE0 and HISS. With no bar set, 53 neutral vacancies' filled levels in amorphous InGaZnO₄ were compared with the mean optical depths of states in two sorts of transistor, which were put down to vacancies only by comparison with DFT. On average HSE06's were 17 and 31% too shallow, DD-PBE0's 36 and 13% too deep, and HISS's within 15%. HSE06's gap of amorphous InGaZnO₄ is 21% under measured ones, and DD-PBE0's and HISS's are 8 to 9% over.", "cell": {"name": "cell 1", "atoms": "In24 Ga24 Zn24 O96", "side_Å": 13.92, "film's_density_g/cm³": 4.75, "defects_per_cm³": "4e+20"}, "table_in_r²SCAN": {"columns": "the O that was taken out and its metals; after a plain relaxation, the O whose place is vacant, the furthest move of an atom in Å and the energy; and the energy of the lowest minimum that was found with the first O's place vacant. Energies are in eV, over the table's lowest.", "rows": ["72 In2Ga 72 1.0 1.63 1.05", "73 Ga2Zn 73 0.8 2.63 2.63", "74 In2Zn 74 0.7 1.81 1.81", "75 InGa2 75 1.2 1.09 0.00", "76 Ga2Zn 76 0.8 3.15 3.15", "77 InGaZn 77 1.0 0.85 0.84", "78 InGa2 78 1.1 1.68 0.96", "79 In2GaZn 100 1.9 0.40 none", "80 InGaZn 80 1.2 1.70 1.69", "81 InGaZn 81 0.8 1.76 1.76", "82 In2Ga 121 2.3 1.27 2.91", "83 InZn3 83 0.6 1.44 0.66", "84 In3Ga 84 0.5 1.59 1.59", "85 InGaZn 85 1.2 1.03 1.03", "86 InZn2 86 0.9 1.05 1.05", "87 InGaZn 87 0.7 1.31 1.31", "88 Ga2Zn 88 1.0 1.66 1.47", "89 In2Ga 89 0.7 2.23 1.93", "90 InGa3 75 1.5 0.92 0.80", "91 GaZn2 91 0.9 2.05 1.40", "92 GaZn2 92 1.4 2.05 1.18", "93 InGaZn2 93 1.6 1.03 0.60", "94 In2Zn2 155 1.8 0.93 none", "95 GaZn2 145 2.5 1.18 1.36", "96 In2Zn 96 1.0 1.38 1.29", "97 Ga3 97 1.4 2.00 2.00", "98 In4 98 1.1 1.22 0.73", "99 GaZn2 99 1.3 1.97 1.63", "100 InGaZn2 100 0.5 0.38 0.18", "101 In2Ga 101 1.0 0.69 0.19", "102 In2GaZn 102 0.8 1.60 1.17", "103 Ga3 167 2.8 1.98 3.54", "104 In3Zn 104 0.9 1.23 0.72", "105 InZn2 105 1.1 1.38 1.36", "106 InGaZn2 106 1.3 0.72 0.24", "107 InGa2 107 0.9 1.59 1.59", "108 InGaZn 108 1.2 1.69 1.57", "109 In3 109 1.2 1.02 1.02", "110 InGa2 110 1.1 1.69 1.69", "111 In2Ga 111 0.7 1.74 1.15", "112 In3 112 0.6 1.81 1.81", "113 In2Zn 113 1.0 1.92 1.92", "114 In2GaZn 114 1.3 0.45 0.16", "115 Ga2Zn 115 1.6 0.66 0.66", "116 InGa2 96 2.4 1.38 2.29", "117 InGaZn 117 1.3 2.01 2.01", "118 InGa2 118 1.4 2.29 2.29", "119 InGaZn 119 1.1 2.15 2.07", "120 InGaZn 120 1.5 1.66 0.99", "121 InGaZn 121 0.9 1.27 1.27", "122 Ga2Zn 122 0.8 0.80 0.42", "123 InGaZn 123 0.8 3.03 3.03", "124 In2GaZn 124 0.5 3.28 3.28", "125 InZn2 125 0.8 2.48 1.77", "126 GaZn2 126 1.1 1.00 0.52", "127 InGaZn2 127 1.2 2.12 1.62", "128 Zn4 128 1.9 2.09 2.09", "129 InGaZn2 129 1.6 1.87 1.87", "130 InGaZn 130 0.8 1.86 1.86", "131 GaZn2 131 1.2 0.63 0.63", "132 InZn2 132 1.1 1.01 0.69", "133 In4 133 0.6 2.31 2.15", "134 InGaZn 134 1.2 0.71 0.71", "135 In2Ga 135 1.5 1.69 1.69", "136 InGa2 136 0.5 2.55 2.55", "137 In3 137 1.4 1.57 1.54", "138 In2GaZn 138 0.7 1.08 1.04", "139 GaZn2 139 1.6 2.43 2.16", "140 In2Zn 140 1.0 1.14 1.09", "141 GaZn3 141 1.3 2.71 2.71", "142 Ga2Zn 142 1.5 1.62 1.62", "143 In3 143 0.9 1.09 0.56", "144 In2Ga 167 2.0 1.98 1.68", "145 InZn2 145 0.6 1.10 0.49", "146 GaZn3 146 0.8 0.64 0.64", "147 InGaZn2 147 1.0 1.65 1.48", "149 In2Ga 149 1.2 2.21 2.13", "150 InGa2Zn 150 1.1 1.39 1.39", "151 In2Ga 151 0.5 3.40 3.19", "152 InGa2Zn 152 1.3 1.32 1.32", "153 In3Zn 153 0.6 1.49 1.49", "154 InGaZn 154 1.0 1.74 1.49", "155 In2Zn 155 0.9 0.40 0.38", "156 In2GaZn 156 0.7 1.25 0.53", "157 InGa2 157 1.3 2.71 2.71", "158 In3 158 0.9 1.58 1.58", "159 Ga2Zn 159 0.8 2.32 2.25", "160 InGa2 126 2.8 1.00 none", "161 InGaZn 161 1.3 1.86 1.86", "162 In2Zn 162 0.9 1.87 1.49", "163 InGaZn 163 1.5 2.35 2.35", "164 InGaZn 164 1.0 1.48 1.15", "165 InGaZn 100 1.6 0.39 0.97", "166 InGa2 166 1.7 1.91 1.78", "167 In2Zn 167 0.6 1.96 1.96"], "after_a_plain_relaxation": {"mean_eV": 1.59, "standard_deviation_eV": 0.66, "mean_by_metals_eV": {"InGaZn2": "1.30 at 6 sites", "In2GaZn": "1.34 at 6 sites", "InZn2": "1.40 at 5 sites", "In3": "1.41 at 5 sites", "In2Zn": "1.50 at 7 sites", "InGaZn": "1.60 at 18 sites", "GaZn2": "1.62 at 7 sites", "InGa2": "1.79 at 10 sites", "Ga2Zn": "1.84 at 7 sites", "In2Ga": "1.87 at 9 sites"}}}, "O_whose_plain_relaxation_failed_or_spanned_the_cell": {"InGa2": 1}, "cell's_gap_eV": {"r²SCAN": 1.61, "HSE06": 2.76, "DD-PBE0": 4.31, "HISS": 3.64, "HSE06, relaxed": 2.82}, "lowest_at_charge_+2": [{"site": "O 75 (InGa2)", "its_metals_in_the_perfect_film_(and_how_many_O_each_has)": "Ga at 1.81 Å (4 O), Ga at 1.85 Å (4 O), In at 2.21 Å (5 O)", "film's_change": {"furthest_move": "O by 1.43 Å", "move_over_0.5_Å": "9 O, 2 Ga, 2 In and 4 Zn", "bonds_broken": "4 In–O, 2 Ga–O and 5 Zn–O", "bonds_made": "2 In–O, 3 Ga–O and 4 Zn–O"}, "atoms_within_3.5_Å_xyz": "O -0.66 1.31 0.49; Ga -1.42 -0.30 1.12; O -0.75 -2.01 0.80; In 0.11 -2.11 -1.11; O 1.90 -1.55 -0.33; Ga 0.91 2.16 0.84; O -2.81 -0.06 -0.12; O 2.15 1.92 -0.54; O -1.42 -0.20 2.91; In -2.62 1.97 -0.46; O -1.62 -2.05 -2.15; In 3.41 0.31 0.04", "formation_energy_eV": {"r²SCAN": 2.58, "HSE06": 2.85, "DD-PBE0": 4.27, "HISS": 3.91, "HSE06, relaxed": 2.93}}, {"site": "O 75 (InGa2)", "its_metals_in_the_perfect_film_(and_how_many_O_each_has)": "Ga at 1.81 Å (4 O), Ga at 1.85 Å (4 O), In at 2.21 Å (5 O)", "film's_change": {"furthest_move": "O by 1.35 Å", "move_over_0.5_Å": "12 O, 3 Ga, 2 In and 4 Zn", "bonds_broken": "4 In–O, 3 Ga–O and 4 Zn–O", "bonds_made": "3 In–O, 4 Ga–O and 2 Zn–O"}, "atoms_within_3.5_Å_xyz": "O -0.71 1.40 0.53; Ga -1.39 -0.26 1.12; O -0.80 -1.98 0.77; In 0.09 -2.14 -1.12; O 1.86 -1.57 -0.33; Ga 0.91 2.19 0.85; O -2.78 -0.01 -0.12; O 2.13 1.95 -0.53; O -1.30 -0.20 2.92; In -2.64 2.01 -0.51; O -1.65 -2.09 -2.15; In 3.42 0.35 -0.01", "formation_energy_eV": {"r²SCAN": 2.67, "HSE06": 2.89, "DD-PBE0": 4.28, "HISS": 3.9, "HSE06, relaxed": 2.96}}, {"site": "O 114 (In2GaZn)", "its_metals_in_the_perfect_film_(and_how_many_O_each_has)": "Zn at 1.99 Å (4 O), Ga at 2.04 Å (5 O), In at 2.17 Å (5 O), In at 2.30 Å (5 O)", "film's_change": {"furthest_move": "Zn by 1.93 Å", "move_over_0.5_Å": "2 Zn, 4 In and 9 O", "bonds_broken": "2 In–O and 3 Zn–O", "bonds_made": "4 In–O and 4 Zn–O"}, "atoms_within_3.5_Å_xyz": "Ga -2.02 -0.66 0.06; O -1.00 -1.34 -1.37; Zn 0.24 -1.89 1.66; O -2.36 1.12 -0.13; O 1.78 -0.65 1.92; O -1.68 -1.59 1.61; O 2.60 0.09 -1.17; O 1.26 -2.69 0.11; O -1.57 0.92 2.56; Ga 0.29 -2.75 -1.50; Ga -1.36 -0.33 -3.03; In 3.12 -1.29 0.20; Zn 1.87 -0.61 -2.81; O -0.95 3.29 0.41; In -1.47 2.72 -1.54", "formation_energy_eV": {"r²SCAN": 2.77}, "notes": ["Here or in a minimum beside it the film itself has relaxed for good, for which 0.23 eV, from the search, was added to every method's energy."]}], "lowest_at_charge_0,_from_216_starts": [{"site": "O 86 (InZn2)", "trapped_electrons": {"of_the_highest_filled_level": "In with 3 O has 22% (and gains 0.71 e), Zn with 2 O has 18% (and gains 0.41 e)", "closest_of_those_metals": "In–Zn at 2.60 Å, against 3.49 in the perfect film"}, "film's_change": {"furthest_move": "O by 0.90 Å", "move_over_0.5_Å": "1 O and 1 In", "bonds_broken": "1 Zn–O", "bonds_made": "1 Zn–O"}, "atoms_within_3.5_Å_xyz": "Zn 0.95 -1.12 -0.59; In -0.84 0.69 -1.15; Zn -0.56 0.44 1.98; O -2.01 0.55 0.71; O 1.40 0.43 2.20; O 1.89 -2.18 0.68; O 0.62 -2.16 -2.13; O -0.31 2.49 2.11; Ga 2.46 -1.06 2.02; O -2.52 -0.05 -2.29", "formation_energy_eV": {"r²SCAN": 2.53, "HSE06": 2.32, "DD-PBE0": 2.48, "HISS": 2.72, "HSE06, relaxed": 2.33}}, {"site": "O 140 (In2Zn)", "trapped_electrons": {"of_the_highest_filled_level": "In with 3 O has 33% (and gains 0.91 e), Zn with 3 O has 8% (and gains 0.17 e)", "closest_of_those_metals": "In–Zn at 2.85 Å, against 3.13 in the perfect film"}, "film's_change": {"furthest_move": "In by 0.55 Å", "move_over_0.5_Å": "1 In", "bonds_broken": "1 In–O"}, "atoms_within_3.5_Å_xyz": "In -0.80 -0.66 1.07; Zn -1.03 -1.04 -1.75; In 1.47 1.66 0.80; O 2.42 0.29 -0.60; O 0.52 -0.41 -2.70; Zn 1.52 1.14 -2.14; Zn 2.03 -1.47 -1.54; O 0.81 2.64 -1.03; O -2.91 0.17 1.08; O -0.52 2.75 1.42; O 1.40 1.08 2.76; O -1.75 -2.61 1.32; O -1.09 -0.26 3.23", "formation_energy_eV": {"r²SCAN": 2.52, "HSE06": 2.3, "DD-PBE0": 2.42, "HISS": 2.65, "HSE06, relaxed": 2.3}}], "level_(+2/0)_from_the_conduction_edge_eV": {"r²SCAN": -0.03, "HSE06": -0.27, "DD-PBE0": -0.93, "HISS": -0.61, "HSE06, relaxed": -0.31}, "methods_agree_on_its_sign": true, "notes": ["The defect was undone at 71 minima of charge +2, and gains of up to 0.65 eV were added back at 18 of all 540.", "In the search's r²SCAN a refused minimum lay 0.28 eV (20% of the long-range barrier) under the lowest site, in a film that had relaxed for good, with the gain that was then known added back. It wasn't kept, as its own or a neighbouring minimum's test found a still lower film, though it may not have taken all that gain."], "run_times": ["rough r²SCAN relaxations of a search, in our DFT code, 52 runs (167 atoms): 180 to 778 s each on 8 vCPUs (AMD EPYC).", "rough r²SCAN relaxations of a search, in our DFT code, 61 runs (167 to 168 atoms): 8 to 78 s each on one H200.", "relaxations with a learned potential, and not DFT, 2 runs (167 atoms): 47 to 110 s each on one shared H100.", "anneals by molecular dynamics, and relaxations with a learned potential, and not DFT, 2 runs (167 atoms): 317 to 345 s each on one shared H100.", "r²SCAN single points at the search's sites, with the search for lower states, in our DFT code, 7 runs (167 atoms): 13 to 115 s each on one H200.", "r²SCAN relaxation and single point, in our DFT code, 11 runs (167 to 168 atoms): 12 to 23 s each on one H200.", "single points in HSE06, DD-PBE0, HISS, with the search for lower states, in our DFT code, 20 runs (167 to 168 atoms): 40 to 57 s each on one H200.", "HSE06 relaxation and single point, in our DFT code, 11 runs (167 to 168 atoms): 23 to 31 s each on one H200.", "single points in r²SCAN, HSE06, DD-PBE0, HISS, with the search for lower states, in our DFT code (168 atoms): 162 s on one H200.", "single points in HSE06, with the search for lower states, in our DFT code (168 atoms): 43 s on one H200.", "the whole cell's rough r²SCAN force constants, by finite differences, in our DFT code, 16 runs (167 atoms): 134 to 180 s each on one H200.", "r²SCAN saddle search and single point, in our DFT code, 9 runs (167 atoms): 14 to 31 s each on one H200.", "HSE06 saddle search and single point, in our DFT code, 9 runs (167 atoms): 36 to 80 s each on one H200.", "the molecule O₂ in each method, in our DFT code (2 atoms): 75 s on one H200."]}